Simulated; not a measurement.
{"formula": "W2SeS3", "space_group": "Pm", "property": "orbital make-up of the electronic states", "method": {"name": "r²SCAN+rVV10, with Löwdin's projections of the states", "program": "our DFT code", "known_error": "In our tests on 61 crystals, our DFT code and VASP agreed within 0.05 eV on a centre and 1 point on a share nine times in ten, but another choice of orbitals often changes a share by 10 to 60% of itself, and typically moves a centre by 0.1 eV, or by 0.3 for an early metal's d and 0.7 for a metal's p."}, "notes": ["Our DFT code projects the states on free atoms' orbitals, made orthogonal by Löwdin's method, and our own script averages over energy, so counts and shares are approximate.", "A shell's centre is the mean energy of the middle 80% of its filled states, over all its element's atoms, and its marks are the means around their 10% and 90% points. Its count includes its share of the bonds, so a formally empty shell has one too.", "Energies are from the valence-band top, and states are counted down to −17 eV. A shell may have gaps between its marks, so its centre is a mean and needn't be a level. Weight in a distant band can pull a mark far out, and the centre too.", "The shares of the highest filled and the lowest empty state are means over any states that are degenerate with them. Those within 0.3 eV can differ, since a flatter band nearby can outweigh that state.", "The rest of the states lies in shells that aren't named, such as most elements' outer s, or in no orbital, as between the atoms. Most metals' empty p shells aren't projected on, so their neighbours' counts and shares take in part of that weight.", "These states are calculated without spin–orbit coupling, which would split Se 4p and W 5d.", "The remaining notes are on the crystal's structure and ground state.", "The gap in r²SCAN+rVV10 is typically 20 to 30% too narrow, by our tests.", "With spin–orbit coupling a gap in r²SCAN+rVV10 is usually too narrow, so it needn't be nearer the real one than the gap without."], "caution": "The crystal's structure or ground state is in some doubt; see the notes after the results.", "values": {"filled_shells": {"W 5d": {"electrons_per_atom": 4.9, "centre_eV": -3.81, "lower_mark_eV": null, "upper_mark_eV": -1.2}, "Se 4p": {"electrons_per_atom": 4.2, "centre_eV": -3.89, "lower_mark_eV": -6.6, "upper_mark_eV": -1.9}, "S 3p": {"electrons_per_atom": 4.3, "centre_eV": -4.25, "lower_mark_eV": -6.7, "upper_mark_eV": -1.9}}, "shares_within_0.3_eV_of_the_valence_band_top_percent": {"W 5d": 61, "S 3p": 26, "Se 4p": 6, "the rest": 7}, "shares_within_0.3_eV_of_the_conduction_band_bottom_percent": {"W 5d": 60, "S 3p": 20, "Se 4p": 11, "the rest": 9}, "shares_of_the_highest_filled_state_percent": {"W 5d": 62, "S 3p": 26, "Se 4p": 5, "the rest": 7}, "shares_of_the_lowest_empty_state_percent": {"W 5d": 58, "S 3p": 22, "Se 4p": 12, "the rest": 9}}, "structure": {"cell": {"a": 5.544, "b": 3.204, "c": 7.343, "beta": 120.31}, "sites": [["W", "1a", 0, 0, 0], ["W", "1b", 0.4943, 0.5, 0.9994], ["Se", "1a", 0.8442, 0, 0.2696], ["S", "1a", 0.5032, 0, 0.758], ["S", "1b", -0.0016, 0.5, 0.7539], ["S", "1b", 0.3274, 0.5, 0.2443]], "relaxed_in": "r²SCAN+rVV10", "starting_structure": "a calculated one from the Open Quantum Materials Database"}, "ground_state": {"method": "r²SCAN+rVV10", "program": "our DFT code", "energy_above_hull_meV_per_atom": 3, "magnetic_order": "none"}, "notes_on_the_results": {"notes": ["Part of W 5d lies far down, among the s bands, which pull its lower mark down to −9.4 eV, so that isn't given as a value.", "The remaining notes are on the crystal's structure and ground state.", "The crystal's relaxation moved far from the starting structure."]}, "run_times": {"this_property": ["Our DFT code, r²SCAN+rVV10 single point with density of states (6 atoms, 160 k-points, 1,683-point k-mesh for the density of states): 18 s on 16 vCPUs (AMD EPYC)."]}}